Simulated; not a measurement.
{"formula": "Ag2In2Se3S", "space_group": "C2", "property": "point defect", "of": {"defect": "interstitial H"}, "method": {"name": "HSE06 supercell at one k-point, with the atoms held where r²SCAN+rVV10 left them after a search in PBEsol, and corrected for its size", "program": "VASP 6.6.1, with our DFT code for the band gap and the permittivities, and pydefect 0.10.1 for the correction", "known_error": "Hydrogen's levels were 0.09 eV from measured ones on average in eight semiconductors."}, "notes": ["Charges from +1 to −1 were calculated, in a supercell of 48 atoms whose images lie 11.3 Å apart. There, at one mean-value k-point, away from Γ, VASP relaxed twelve defect structures with PBEsol, and then, with r²SCAN+rVV10, the best at each charge that the defect held. A relaxation stops, often at its first step in the second functional, once it is predicted to gain under 4 meV more in the first or 8 meV in the second, and that gain is counted. One that runs out of steps may have up to 50 meV left. The size correction (after Kumagai and Oba) uses a static permittivity of 10.5 to 11.5 by axis.", "Only its likeliest places were calculated, so a lower one may have been missed. Only the nearest neighbours are listed, so longer bonds may be left out.", "A shallow level's depth isn't the hybrid's own, since the model takes its mass and permittivity from the study in r²SCAN.", "The remaining notes are on the crystal's structure and ground state.", "r²SCAN+rVV10 puts Cu's and Ag's filled d levels too high, so such a compound's gap is typically 0.6 to 1.1 eV too narrow, and can close."], "caution": "Some of these results are doubtful; see the notes after them.", "structure": {"cell": {"a": 13.032, "b": 6.131, "c": 5.966, "beta": 117.44}, "sites": [["Ag", "4c", 0.1118, 0, 0.8065], ["In", "4c", 0.1266, 0.5084, 0.3721], ["Se", "2a", 0, 0.7637, 0], ["Se", "4c", 0.2403, 0.2386, 0.2365], ["S", "2b", 0, 0.292, 0.5]], "relaxed_in": "r²SCAN+rVV10", "starting_structure": "a calculated one, made by putting other elements into a structure from the Materials Project or the Crystallography Open Database and relaxing it with the learned potential PET-OMat"}, "values": {"host_band_gap_eV": 1.17, "stable_charges": [1, 0], "transition_levels": [{"charges": "+1/0", "above_valence_band_eV": 1.15, "below_conduction_band_eV": 0.01, "kind": "shallow donor"}]}, "ground_state": {"method": "r²SCAN+rVV10", "program": "our DFT code", "energy_above_hull_meV_per_atom": 2, "magnetic_order": "none"}, "notes_on_the_results": {"notes": ["VASP then ran HSE06 on three of the defect's structures and on the perfect cell, with the atoms held. Those are the states that were stable in r²SCAN or might become so, and the hybrid hasn't tested any other charge. The valence-band top is the perfect cell's highest level, moved by r²SCAN's step from its k-point to the true top, and the gap of 1.2 eV is HSE06's by our DFT code.", "As the Fermi level rises through the gap, the defect's charge goes from +1 to 0. (+1/0) is shallow: no deeper state of its electron was found, and a hydrogen-like model with a calculated band mass of 0.12 free-electron masses binds it by roughly 0.013 eV. No negative state was found to be stable in the gap (though the crossing (+1/−1) lies only 0.32 eV inside the conduction band).", "Counting from the valence-band top, the study from r²SCAN+rVV10's energies, in the same gap, has (+1/0) shallow, about 0.013 eV from the conduction-band bottom by a hydrogen-like model.", "At a charge of +1, it has 1 S at 1.35 Å, and one Ag atom has moved 1.0 Å away from it.", "In HSE06 some of the charge is in a band at a charge of 0, so that state is left out.", "These further numbers aren't settled. A state at a charge of 0 isn't counted, since some of the charge is in a band. If it is counted, then by HSE06's own states, at +1, 0 and −1, (+1/0) lies 0.76 eV inside the conduction band. The energy of so spread an electron depends on the cell. At its one k-point, the perfect crystal's lowest empty level lies 0.95 eV above the conduction-band bottom, and the electron gains up to 0.10 eV by exchange with itself."]}, "run_times": {"this_property": ["Our DFT code, r²SCAN single point, 2 runs (8 atoms): 6 s (50 k-points) and 24 s (200 k-points) on 4 vCPUs (AMD EPYC).", "Our DFT code, r²SCAN single point with band energies (8 atoms, 135 k-points, bands at 179 k-points): 15 s on 16 vCPUs (AMD EPYC).", "Our DFT code, r²SCAN single point with band energies, 2 runs (8 atoms): 18 s (135 k-points, bands at 5 k-points) and 23 s (5×5×5 k-mesh, bands at 4 k-points) on 4 vCPUs (AMD EPYC).", "Our DFT code, HSE06 single point (8 atoms, 75 k-points): 78 s on 16 vCPUs (AMD EPYC).", "Our DFT code, r²SCAN DFPT Γ-point phonons, permittivity and Born charges with their ground state (8 atoms, 200 k-points, further k-points of its own for the field's response): 2.3 min on 16 vCPUs (AMD EPYC).", "pydefect, finite-size charge corrections, 14 runs: 2 to 3 s each on 4 vCPUs (AMD EPYC), summing to 38 s.", "Its runs, timed or not, include those on the perfect crystal, and the semilocal search for the defect's structures."]}}